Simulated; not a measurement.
{"formula": "RbVOF3", "space_group": "Pbam", "property": "altermagnetism and spin splitting", "method": {"name": "r²SCAN+U (U = 1 eV on V)", "program": "dft", "known_error": "Its classing of a given order agreed with a second analysis for all 137 antiferromagnets in our tests, so it is as sure as the calculated order and structure."}, "notes": ["The remaining notes are on the crystal's structure and ground state.", "In our tests on five chlorides and bromides, the gap in r²SCAN with a U was up to 1.5 eV too narrow. We have tested no fluoride, whose gap may be several eV too narrow.", "r²SCAN+U can choose the wrong magnetic order, or give one to a crystal that really has none.", "A U can give moments to a compound with one d electron that really has none, as it does the metal SrVO₃, and VO₂, whose ions really pair."], "values": {"is_altermagnet": false, "largest_spin_moment_within_a_sphere_μB": 0.73, "best_other_order_less_best_altermagnet_meV_per_magnetic_atom": -7.8}, "structure": {"cell": {"a": 8.601, "b": 11.533, "c": 3.88}, "sites": [["Rb", "4g", 0.0101, 0.2191, 0], ["V", "4h", 0.1928, 0.4827, 0.5], ["O", "4h", 0.1564, 0.0637, 0.5], ["F", "4g", 0.1656, 0.4658, 0], ["F", "4h", 0.0322, 0.6035, 0.5], ["F", "4h", 0.234, 0.8291, 0.5]], "relaxed_in": "r²SCAN+U (U = 1 eV on V)", "starting_structure": "a measured one from the Crystallography Open Database"}, "ground_state": {"method": "r²SCAN+U", "program": "dft", "energy_above_hull_meV_per_atom": 2, "magnetic_order": "antiferromagnetic"}, "notes_on_the_results": {"notes": ["In the calculated order, spins are parallel out to 3.34 Å, and opposed in all of the V–V pairs at 3.88 Å and in all at 5.12 Å. The real crystal's pattern can be another.", "It isn't an altermagnet, since a translation takes one spin's atoms to the other's, which makes the two spins' bands the same at every k-point. Of the orders that were searched, the best altermagnet lies 7.8 meV per V higher. That compares the best order of each sort on the structure and k-points of the search's rougher runs, and so leaves out what each gains by relaxing."]}}